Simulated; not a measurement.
{"formula": "ZnNiVO4", "space_group": "Imma", "property": "effective masses", "method": {"name": "r²SCAN+U without spin–orbit coupling or phonons, as the bare bands' conductivity masses, averaged over each edge's carriers at 300 K", "program": "The DFT code and BoltzTraP2 26.3.1"}, "notes": ["A carrier's mass is the harmonic mean over directions.", "The distance to the next band is the least at one k-point, among the states within 0.1 eV of the edge.", "A density-of-states mass is that of one band with both spins which would hold as many carriers.", "The moments are held in their order, which a real crystal may have lost at 300 K. Another order, even of nearly the same energy, can halve or double a heavy mass.", "Values are capped at 50 mₑ. A heavier mass is only rough, and the interpolation's noise can make it far too light.", "These masses can depend strongly on the U, and with the same U two codes differed by a quarter in one of our tests. Real carriers in such a crystal may hop as small polarons, which are left out.", "Coordinates of k are in the reciprocal axes of the conventional cell.", "The remaining notes are on the crystal's structure and ground state.", "In our tests on oxides, the gap in r²SCAN with a U missed measured ones by 0.5 eV on average, and was about as often too wide as too narrow.", "r²SCAN+U can choose the wrong magnetic order, or give one to a crystal that really has none."], "caution": "Some of these results are doubtful; see the notes after them.", "structure": {"cell": {"a": 5.912, "b": 5.967, "c": 8.238}, "sites": [["Zn", "4e", 0, 0.25, 0.6306], ["Ni", "4c", 0.25, 0.25, 0.25], ["V", "4a", 0, 0, 0], ["O", "8h", 0, 0.0138, 0.2269], ["O", "8i", 0.2223, 0.25, 0.9986]], "relaxed_in": "r²SCAN+U (U = 2.4 eV on Ni and 1 eV on V)", "starting_structure": "a calculated one from the Alexandria database"}, "values": {"electron_mass_mₑ": 4.4, "electron_masses_by_direction_mₑ": {"along c": 2.3, "along b": 7.2, "along a": 9.0}, "electron_density_of_states_mass_mₑ": 4.7, "effective_density_of_conduction_states_at_300_K_per_cm3": 2.6e+20, "conduction_bottom_at": "near k = (0, 0.29, 0)", "distance_to_the_next_conduction_band_of_its_spin_eV": 0.06, "distance_to_the_conduction_bottom_of_the_other_spin_eV": 0.73, "hole_mass_mₑ": 2.8, "hole_masses_by_direction_mₑ": {"along b": 1.7, "along a": 2.1, "along c": "over 50"}, "hole_density_of_states_mass_mₑ": 5.8, "effective_density_of_valence_states_at_300_K_per_cm3": 3.5e+20, "valence_top_at": "near k = (0.45, 0.49, 0)", "distance_to_the_next_valence_band_of_its_spin_eV": 0.0, "distance_to_the_valence_top_of_the_other_spin_eV": 1.05}, "ground_state": {"method": "r²SCAN+U", "program": "dft", "energy_above_hull_meV_per_atom": 0, "magnetic_order": "ferromagnetic"}, "notes_on_the_results": {"notes": ["Holes, whose edge lies at a point near k = (0.45, 0.49, 0): 1.73 mₑ along b, 2.09 along a and 110 along c, with a harmonic mean of 2.81. Their density-of-states mass, that of one band with both spins which would hold as many carriers as all their valleys do, is 5.77 mₑ. At the edge's own wavevector, the next band of its spin lies 0.03 eV lower. Among the states within 0.1 eV of the edge, that vertical distance falls to zero. The other spin's edge lies about 1.05 eV lower.", "HSE06 puts the conduction bottom at Γ, so the electrons' masses may differ from these.", "HSE06 puts the valence top at zone-boundary point k = (0, 0, 1), so the holes' masses may differ from these.", "The gap of these bands, 1.15 eV, is well under HSE06's, 2.63, but HSE06 can overstate the gaps of such compounds, so either may be the nearer."], "on_the_method": {"known_error": "We have no test on magnets or on bands as narrow as its electrons', whose masses depend strongly on the functional and the U, and whose real carriers often hop as small polarons."}}, "run_times": {"this_property": ["r²SCAN+U single point with band energies, 6 runs (14 atoms, 384 k-points, spin-polarised): from 12 s (bands at 2 k-points) to 69 s (bands at 320 k-points) on 16 vCPUs, summing to 3.2 min.", "BoltzTraP2, band interpolation and Boltzmann transport (14 atoms, 8 bands, 561 irreducible k-points): 9 s on 4 vCPUs (AMD EPYC).", "Together these used 52 vCPU-minutes."]}}